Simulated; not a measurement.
{"formula": "Pd14GaAl", "space_group": "P4/mmm", "property": "Bader charges", "method": {"name": "r²SCAN, with Bader's analysis of the density", "program": "our DFT code", "known_error": "In our tests on over 100 crystals, our DFT code's and VASP's mean charges of an element differed by 0.01 e in the median, and by about 0.3 e at most, in perchlorates, where our DFT code's match a calculation with all the electrons."}, "notes": ["Sites are numbered by element in the order of the structure's list, and are given only where an element's atoms differ by 0.05 e or more.", "A Bader charge is not an oxidation state: in a salt it's usually smaller, and in an alloy it also counts how the atoms share the space.", "Our own script averages the atoms' charges, and gives any maximum of the density on a bond between two like atoms of a non-metal or metalloid to those atoms.", "Electrons between the atoms, as in an electride, count as an atom's unless the density has a maximum there."], "structure": {"cell": {"a": 5.552, "c": 7.647}, "sites": [["Pd", "1a", 0, 0, 0], ["Pd", "1c", 0.5, 0.5, 0], ["Pd", "2e", 0, 0.5, 0.5], ["Pd", "2f", 0, 0.5, 0], ["Pd", "8r", 0.2506, 0.2506, 0.2582], ["Ga", "1b", 0, 0, 0.5], ["Al", "1d", 0.5, 0.5, 0.5]], "relaxed_in": "r²SCAN", "starting_structure": "a calculated one from the Alexandria database"}, "values": {"mean_charges_e": {"Pd": -0.18, "Ga": 0.73, "Al": 1.84}, "charges_of_unlike_sites_e": {"Pd1": -0.03, "Pd2": -0.02, "Pd3": -0.28, "Pd4": -0.05, "Pd5": -0.23}, "mean_basin_volumes_Å3": {"Pd": 15.5, "Ga": 11.5, "Al": 6.7}}, "ground_state": {"method": "r²SCAN", "program": "our DFT code", "energy_above_hull_meV_per_atom": 16, "magnetic_order": "none"}, "run_times": {"this_property": ["Our DFT code, r²SCAN single point with Bader charges (16 atoms, 864 k-points): 40 s on 16 vCPUs (Intel Xeon)."]}}